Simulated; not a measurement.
{"formula": "Sr2ZnAsN", "space_group": "P2_1/m", "property": "Seebeck coefficient against doping and temperature", "of": {"carriers": "electrons"}, "method": {"name": "Boltzmann equation at a constant relaxation time, on r²SCAN's bands with spin–orbit coupling", "program": "The DFT code and BoltzTraP2 26.3.1", "known_error": "In our only tests with gaps over 1 eV in r²SCAN, on three oxides and TiCoSb, whose gaps reach 2.2 eV, it fell short of all 14 measured coefficients, typically by a third. Our checks add no k-points between the lines that a note describes, so a value can occasionally be off by several times what they show, above all where many bands cross near an edge, as in a supercell."}, "notes": ["Each mass is that of one parabolic band with as many electrons and the same conductivity or Seebeck coefficient. Those are of the electrons alone, and count the undoped crystal's own among them.", "The values without an axis are for grains of all orientations side by side. In so low a symmetry the axes are the conductivity's principal ones, which are found anew at each doping and temperature.", "While one sign of carrier conducts, the coefficient depends on how the relaxation time changes with energy, and not on its length. The second set of values has scattering in proportion to the density of states, which in doped crystals missed measurements by more, nearly always falling short, and sometimes had the wrong sign.", "The highest power factor is sought among the dopings of 10¹⁷ to 10²¹ per cm³ that give the coefficient the carriers' own sign, and leave the Fermi level within 0.5 eV of the gap.", "Doping only moves the Fermi level in the static crystal's bands, which is crude at 10²¹ per cm³. Phonon drag and polarons are left out, and whether the crystal can be so doped or so heated isn't calculated."], "caution": "Some of these results are doubtful; see the notes after them.", "structure": {"cell": {"a": 6.885, "b": 4.024, "c": 8.589, "beta": 108.11}, "sites": [["Sr", "2e", 0.1851, 0.25, 0.3767], ["Sr", "2e", 0.2015, 0.25, 0.9665], ["Zn", "2e", 0.5355, 0.25, 0.751], ["As", "2e", 0.6789, 0.25, 0.3008], ["N", "2e", 0.8265, 0.25, 0.8278]], "relaxed_in": "r²SCAN", "starting_structure": "a calculated one from the Alexandria database"}, "values": {"net_doping_per_cm3": [1e+18, 1e+19, 1e+20, 1e+21], "seebeck_coefficient_microvolt_per_K": {"300 K": [-592, -395, -204, -58], "600 K": [-676, -478, -282, -106], "900 K": [-585, -523, -328, -142]}, "seebeck_coefficient_with_scattering_by_density_of_states_microvolt_per_K": {"300 K": [-543, -347, -163, -26], "600 K": [-629, -432, -237, -66], "900 K": [-199, -472, -283, -104]}, "seebeck_coefficient_by_axis_microvolt_per_K": {"best conducting": {"300 K": [-592, -394, -204, -66], "600 K": [-668, -470, null, -122], "900 K": [-492, -539, -346, -161]}, "second": {"300 K": [-600, -402, -211, -51], "600 K": [-688, -490, null, -91], "900 K": [-691, -509, -311, -120]}, "third": {"300 K": [-576, -378, -189, -51], "600 K": [-662, -464, -269, -97], "900 K": [-630, -513, -317, -135]}}, "conductivity_over_relaxation_time_1e18_per_ohm_m_s": {"300 K": [0.033, 0.33, 3.2, 27], "600 K": [0.029, 0.29, 2.9, 25], "900 K": [0.029, 0.26, 2.5, 22]}, "conductivity_over_relaxation_time_by_axis_1e18_per_ohm_m_s": {"best conducting": {"300 K": [0.044, 0.44, 4.3, 36], "600 K": [0.038, 0.38, 3.7, 35], "900 K": [0.043, 0.35, 3.5, 33]}, "second": {"300 K": [0.039, 0.39, 3.9, 34], "600 K": [0.037, 0.37, 3.7, 30], "900 K": [0.033, 0.32, 3.1, 25]}, "third": {"300 K": [0.016, 0.16, 1.5, 10], "600 K": [0.012, 0.12, 1.2, 9.2], "900 K": [0.011, 0.1, 1.0, 8.3]}}, "undoped_seebeck_coefficient_microvolt_per_K": {"600 K": 474, "900 K": 331}, "undoped_seebeck_coefficient_with_scattering_by_density_of_states_microvolt_per_K": {"600 K": 855, "900 K": 584}, "undoped_seebeck_coefficient_by_axis_microvolt_per_K": {"best conducting": {"600 K": 726, "900 K": 499}, "second": {"600 K": -410, "900 K": -267}, "third": {"600 K": -189, "900 K": -221}}, "undoped_conductivity_over_relaxation_time_1e18_per_ohm_m_s": {"600 K": 0.00032, "900 K": 0.018}, "undoped_conductivity_over_relaxation_time_by_axis_1e18_per_ohm_m_s": {"best conducting": {"600 K": 0.00072, "900 K": 0.043}, "second": {"600 K": 0.00014, "900 K": 0.0081}, "third": {"600 K": 8.1e-05, "900 K": 0.0043}}, "undoped_carriers_of_each_sign_per_cm3": {"600 K": 2800000000000000.0, "900 K": 1.8e+17}, "fermi_level_above_the_conduction_band_bottom_eV": {"300 K": [-0.11, -0.05, 0.02, 0.15], "600 K": [-0.28, -0.16, -0.04, 0.14], "900 K": [-0.47, -0.3, -0.11, 0.11]}, "conductivity_mass_in_electron_masses": {"300 K": [0.85, 0.85, 0.87, 1.0], "600 K": [0.97, 0.97, 0.98, 1.1], "900 K": [1.1, 1.1, 1.1, 1.3]}, "seebeck_mass_in_electron_masses": {"300 K": [2.2, 2.2, 2.1, 2.0], "600 K": [2.1, 2.1, 2.0, 1.9], "900 K": [2.0, 2.0, 2.0, 1.9]}, "highest_power_factor_over_relaxation_time_1e10_W_per_m_K2_s": {"300 K": 15, "600 K": 32, "900 K": 46}, "doping_at_that_power_factor_per_cm3": {"300 K": 2e+20, "600 K": 4e+20, "900 K": 7e+20}, "seebeck_coefficient_at_that_power_factor_microvolt_per_K": {"300 K": -150, "600 K": -162, "900 K": -168}, "gap_of_these_bands_eV": 1.09}, "ground_state": {"method": "r²SCAN", "program": "dft", "energy_above_hull_meV_per_atom": 0, "magnetic_order": "none"}, "notes_on_the_results": {"notes": ["The undoped crystal's own electrons and holes change the coefficient by 10 μV/K or more up to 10¹⁸ per cm³ at 900 K, and the second set's often at heavier doping and lower temperature too. Those values hang on the gap, and on giving electrons and holes the same relaxation time. r²SCAN usually makes a gap too narrow.", "The bands have a gap of 1.09 eV, against a gap of 1.09 eV without spin–orbit coupling.", "Within 0.3 eV of their bottom, the conduction bands have minima at a point near k = (0.33, 0.5, −0.27) (2 valleys, shared by 2 bands) and at Γ (one valley, 0.18 eV higher). Here k is in the reciprocal axes of the conventional cell. Valleys with a barrier of under 15 meV between them count as one. Where two bands cross, the interpolation can make the crossing look like a valley.", "The sums count the calculated bands' states within 1.2 eV of the band edges, with BoltzTraP2's limit on the Fermi function's argument (fd._FD_XMAX) set to 60. For the second set, our script finds the mean squared velocity at each energy in bins of 0.005 meV, on up to eight randomly shifted k-meshes.", "BoltzTraP2 interpolated the bands from 1,891 k-points that symmetry leaves distinct, and misses further points near the edges by about 1 meV. The crystal's lattice planes lie up to 8.2 Å apart, so each k-point near a band edge was put on a line of 12 across the zone, at right angles to those planes. As a check, the sums were repeated with lines of half as many, and with a Fourier series that is smoother from one line to the next, each time with other random shifts. That changes the given tables of Seebeck coefficients and conductivities by 1% or less, with a coefficient's size taken as at least 86 μV/K and at most 500. Any that it changes by over 5%, or doesn't give, is null, as is an axis's coefficient wherever its conductivity is. So is any mass or power factor that rests on one, or itself changes by over 10%, or whose best doping isn't settled.", "The undoped values hang on the gap, and the coefficient above all on the assumption that electrons and holes have the same relaxation time. At 600 K they hold only for a perfect crystal, since a real one's defects can outnumber so few carriers. At 300 K so few carriers cross the gap that they aren't given.", "The remaining notes are on the crystal's structure and ground state.", "At its size, the gap in r²SCAN is typically 20 to 40% too narrow, by our tests, and can be under half the real one."]}, "run_times": {"this_property": ["r²SCAN+SOC single point with band energies, 4 runs (10 atoms, 48 k-points): from 19 s (bands at 52 k-points) to 55 s (bands at 254 k-points) on 16 vCPUs (AMD EPYC), summing to 2.9 min.", "r²SCAN+SOC single point with band energies, 6 runs (10 atoms, 48 k-points): from 41 s (bands at 209 k-points) to 2.4 min (bands at 208 k-points) on 16 vCPUs (Intel Xeon), summing to 9.1 min.", "BoltzTraP2, band interpolation and Boltzmann transport (10 atoms, 8 bands, 1,891 irreducible k-points): 2.1 min on 16 vCPUs (AMD EPYC).", "BoltzTraP2, band interpolation and Boltzmann transport, 2 runs (10 atoms, 8 bands): 34 s (1,891 irreducible k-points) and 72 s (1,591 irreducible k-points) on 4 vCPUs (AMD EPYC).", "BoltzTraP2, band interpolation and search for valleys (10 atoms, 8 bands, 646 irreducible k-points): 27 s on 4 vCPUs (AMD EPYC).", "Together these used 3.9 vCPU-hours."]}}